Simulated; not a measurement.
{"property": "XPS core-level shifts at a defect", "host": "germanium", "formula": "Ge", "space_group": "Fd-3m", "defect": "an interstitial Ni", "symbol": "Ni_i(0)", "charge": 0, "series": ["Core-level shifts of the host's atoms around an interstitial guest in germanium"], "method": "Every value is calculated by DFT, and not measured, in the plane-wave PAW program VASP 6.6.1. The cell has 216 sites, on the measured lattice (at 298 K, doi:10.1107/S0021889875010965), with one mean-value k-point, a cutoff of 410 eV, a finer grid for the density than usual and the PAW files Ge_GW and Ni. The Ge that gets a hole has Ge_d_GW instead, whose d shell is in the valence, both with the hole and without, but not in the relaxation or the table of atoms. The start is the lowest state of this charge in an earlier search of many sites, shapes and spins, in r²SCAN and HSE06. Its relaxation is in the meta-GGA r²SCAN, as a closed shell. That state's bonds, charges and core levels are used to choose at most three atoms, within 5.5 Å of the defect. On that structure, r²SCAN, the screened hybrid HSE06 and the GGA PBEsol give each one's binding energy as the difference of two total energies (ΔSCF), without and with a whole core hole. Its electron leaves the cell, the valence electrons relax, and the atoms and the other core electrons are held. The hole has no spin, and there is no spin–orbit coupling. Such an energy holds a constant of the PAW file, so only its shift is given, from a reference in the same supercell. Our own code aligns each cell with the perfect one by its far atoms' core levels, and takes out the potential of a charged defect's images, as Kumagai and Oba's point charges (Phys. Rev. B 89, 195205) in the crystal's calculated static permittivity. Bader charges are from critic2, with the smooth valence density summed in the whole density's basins, so they can differ from all-electron ones. The warm-ups start from neutral atoms' density, which in a charged cell draws a harmless warning from VASP's mixer (BRMIX).", "definitions": "A positive shift is to a higher binding energy. It's that between two peaks of one sample, with one Fermi level, in the limit of few defects. A defect that moves the Fermi level also moves all the peaks together, which isn't counted. A charged defect's own potential is counted, with no screening by free carriers or by a nearby defect of the other sign. The initial-state part is from the Kohn–Sham core level in the ground state, and the screening part is the rest, which is negative where the electrons screen the hole better than at the reference. The final state is the one that an SCF with a closed shell reached, and there are no satellites, widths or intensities. Few atoms lie beside a dilute defect, so a shift doesn't show that its peak could be seen. A small v is a vacancy.", "lab_check": "This method missed its lab check, whose mark was a mean miss of 25%. On 36 shifts of a host's atom with one or two known bonds changed, r²SCAN's mean miss was 0.63 eV, or 56% of the measured shifts' mean size (59% in HSE06 and 52% in PBEsol). Of the 34 that were measured at 0.3 eV or more, it gave 33 the right sign and 1 almost no shift, but it gave the smaller shift of Si–H in silicon the wrong sign. All are lines of O, C, Si, Ge or As, so no metal's line was checked, and none was measured at a lone defect in a bulk crystal. They are of the same bond at a surface, at an interface or in a film, where its strain, screening and charge differ. Our shift was too large in 13 of the 14 where our defect was charged (mostly O–H), and too small in 15 of the 22 where it was neutral. On 6 shifts between two forms of a guest, mostly in heavily doped or implanted samples, r²SCAN's mean miss was 2.55 eV (89%), with every sign right. Most of that miss is from two shifts in SiO₂ between forms of opposite charge, which it made about 2.5 times too large.", "known_error": "In our tests in r²SCAN, a cell about twice as large moved 35 shifts at 16 charged defects by a mean 0.02 eV (1.5% of their mean size) and at most 0.08, and 12 shifts at 6 neutral ones by a mean 0.04 eV (6%) and at most 0.15, at a deep defect in silicon. A cutoff of 600 eV with harder PAW files for the light elements moved 20 shifts by a mean 0.01 eV (0.7%). Like atoms' core levels in the perfect cells differ by up to 0.04 eV, and mostly by under 0.01, so a shift of under 0.1 eV means little. Searching 47 defects again, with three times the random moves, found a state that was over 0.1 eV lower at 5 of their 154 stable charges (3%), all in oxides.", "notes": ["Ni's own line isn't given, as this defect is the reference for Ni's other forms in this crystal.", "With one k-point, atoms that should be alike beside a deep defect in silicon can differ in their places and shifts, and the most shifted of them is the one given. This host's narrow gap probably gives it the same error."], "lines": [{"line": "Ge 2p", "atom": "Ge4", "which": "the Ge whose bonds the defect changes most, or one of several such, which is on or near a site of its own, 2.4 Å from the nearest part of the defect", "neighbours_in_r²SCAN": "1 Ni at 2.40 Å and 4 Ge at 2.44 to 2.51 Å", "Bader_charge_in_r²SCAN_e": -0.03, "against": "the line of Ge in the perfect crystal", "shift_eV": {"r²SCAN": -0.08, "HSE06": -0.08, "PBEsol": -0.07}, "agreement_between_methods": "The three methods agree that it's within 0.1 eV of zero. They span 0.01 eV.", "parts_in_r²SCAN_eV": {"initial_state": -0.04, "screening": -0.04}, "alignment_and_images_included_in_r²SCAN_eV": 0.03, "reference_sites_in_r²SCAN": [{"neighbours": "4 Ge at 2.45 Å", "Bader_charge_e": 0.0}]}], "structure_in_r²SCAN": {"shape": "One Ni lies between the sites, with 6 Ge at 2.40 to 2.41 Å.", "largest_force_eV_per_Å": 0.03, "triplet_above_the_closed_shell_at_this_structure_and_k_point_eV": 0.62, "nearest_and_most_shifted_atoms": {"columns": "atom, x, y and z (Å from the defect's middle), Bader charge (e), and initial-state shift (eV; Ge 2p) from its own site in the perfect crystal, or for one of the defect's own atoms from its reference. The initial-state shifts of Ge are rough here, with the d shell frozen, which has moved them by up to 0.6 eV, or more than their size", "rows": ["Ni1 0.000 0.000 0.000 -0.09 –", "Ge2 0.714 -2.172 0.722 -0.03 -0.07", "Ge3 2.179 -0.702 -0.715 -0.03 -0.07", "Ge4 -0.713 -0.706 2.181 -0.03 -0.09", "Ge5 -2.175 0.721 0.720 -0.03 -0.07", "Ge6 0.717 0.726 -2.177 -0.03 -0.09", "Ge7 -0.709 2.185 -0.717 -0.03 -0.07", "Ge8 -2.108 -2.102 -2.108 +0.01 +0.02", "Ge9 2.113 2.120 2.111 +0.01 +0.02", "Ge10 -0.707 -3.547 -0.708 +0.01 -0.03", "Ge11 -3.553 -0.699 -0.709 +0.01 -0.03", "Ge12 -0.708 -0.699 -3.556 +0.01 -0.03", "Ge13 3.558 0.718 0.711 +0.01 -0.03", "Ge14 0.711 0.719 3.560 +0.01 -0.03", "Ge15 0.710 3.565 0.711 +0.01 -0.03", "Ge16 3.533 -2.136 -2.143 +0.03 +0.06", "Ge17 2.152 -3.523 2.148 +0.03 +0.07", "Ge18 -3.529 2.159 2.146 +0.03 +0.07"]}, "primitive_cell_Å": ["0.0000 2.8289 -2.8289", "-2.8285 -2.8288 0.0000", "0.0000 2.8289 2.8289"], "supercell_matrix": [[3, 6, 3], [3, 0, 3], [3, 0, -3]], "nearest_image_Å": 17}, "run_times": ["r²SCAN relaxation in VASP, with core levels and a triplet's single point (217 atoms): 16,349 s on 16 vCPUs (AMD EPYC).", "r²SCAN relaxation of the perfect cell in VASP, with core levels (216 atoms): 403 s on 16 vCPUs (AMD EPYC).", "r²SCAN single point in VASP, and its Bader charges in critic2, 2 runs (216 to 217 atoms): 897 to 2,011 s each on 16 vCPUs (AMD EPYC).", "r²SCAN single points without a core hole and with each, in VASP, from a semilocal warm-up, 2 runs (216 to 217 atoms): 1,184 to 3,100 s each on 16 vCPUs (AMD EPYC).", "HSE06 single point without a core hole, in VASP, from a semilocal warm-up, 3 runs (216 to 217 atoms): 1,335 to 4,023 s each on 16 vCPUs (AMD EPYC, Intel Xeon).", "HSE06 single point with a core hole, in VASP, from a semilocal warm-up, 2 runs (216 to 217 atoms): 1,995 to 5,786 s each on 16 vCPUs (AMD EPYC).", "PBEsol single points without a core hole and with each, in VASP, from a semilocal warm-up, 2 runs (216 to 217 atoms): 379 to 1,099 s each on 16 vCPUs (AMD EPYC, Intel Xeon).", "PBEsol single point without a core hole, in VASP, from a semilocal warm-up (216 atoms): 180 s on 16 vCPUs (AMD EPYC)."]}